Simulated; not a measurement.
{"formula": "NbPdGe", "space_group": "Pnma", "property": "plasma frequency and Fermi velocity", "method": {"name": "r²SCAN", "program": "The DFT code and BoltzTraP2 26.3.1", "known_error": "In our tests on 28 metals, its plasma frequencies missed the measured ones by 13% in the median and were mostly too high, most of all in the magnets Fe and FeSn, at 1.7 and 2.6 times the measured."}, "notes": ["BoltzTraP2 interpolated the bands from 3312 irreducible k-points. The sums over the Fermi surface are at 300 K, without spin–orbit coupling. The plasma frequency is Drude's, unscreened. All electrons are taken to have one mean free path λ, which isn't calculated. Correlations that make electrons heavier are left out."], "values": {"plasma_frequency_eV": 2.72, "rms_fermi_velocity_1e5_m_per_s": 2.78, "resistivity_times_mean_free_path_1e-16_ohm_m2": 19.8, "lowest_plasma_frequency_eV": 2.52, "highest_plasma_frequency_eV": 2.83, "resistivity_times_mean_free_path_along_best_axis_1e-16_ohm_m2": 18.2, "resistivity_times_mean_free_path_along_worst_axis_1e-16_ohm_m2": 23.5}, "structure": {"cell": {"a": 6.554, "b": 3.809, "c": 7.624}, "sites": [["Nb", "4c", 0.0288, 0.25, 0.1604], ["Pd", "4c", 0.1485, 0.25, 0.5619], ["Ge", "4c", 0.2679, 0.25, 0.8668]], "relaxed_in": "r²SCAN", "starting_structure": "a calculated one, made by putting other elements into a structure from the Materials Project or the Crystallography Open Database and relaxing it with the learned potential PET-OMat"}, "ground_state": {"method": "r²SCAN", "program": "dft", "energy_above_hull_meV_per_atom": 14, "magnetic_order": "none"}, "notes_on_the_results": {"notes": ["The plasma frequency is 2.83 eV along a, 2.79 along c and 2.52 along b, with a root mean square of 2.72. On their own k-mesh, these sums have 0.58 states per eV and atom at the Fermi level.", "The resistivity times λ is 18.2 × 10⁻¹⁶ Ω m² along a, 18.5 along c and 23.5 along b, with a harmonic mean of 19.8."]}, "run_times": {"this_property": ["r²SCAN single point with band energies, 11 runs (12 atoms, 240 k-points): from 14 s (bands at 84 k-points) to 98 s (bands at 1,232 k-points) on 16 vCPUs (Intel Xeon), summing to 7.4 min.", "BoltzTraP2, band interpolation and Boltzmann transport, 4 runs (12 atoms, 4 bands): from 3 s (84 irreducible k-points) to 8 s (1,232 irreducible k-points) on 4 vCPUs (Intel Xeon), summing to 17 s.", "BoltzTraP2, band interpolation and Boltzmann transport (12 atoms, 4 bands, 3,312 irreducible k-points): 59 s on 32 vCPUs (AMD EPYC).", "Together these used 2.5 vCPU-hours."]}}